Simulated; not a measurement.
{"formula": "LaMg4Pd", "space_group": "Pmma", "property": "surface energy and work function", "of": {"face": "(1 0 0)", "terminations": ["Mg, with Mg at 0.54 Å and Mg at 1.07 Å beneath it as cut", "LaMgPd, with Mg at 1.65 Å beneath it as cut"]}, "method": {"name": "r²SCAN on a slab", "program": "dft", "known_error": "In our r²SCAN tests, work functions were 0.2 eV too low on average and up to 0.7 (37 faces of 16 crystals), and five elements' mean surface energies within 21% of measurement; compounds' are untested."}, "notes": ["The surface stress is rough: in our test on one face of a metal, it went from 0.8 to 1.9 N/m with the mesh and the thickness.", "The slab's two sides differ, so its energy and stress are their means, and any pair of numbers is in the order of the terminations.", "The slab is bare and stoichiometric. A learned potential (PET-OMat) chose its cut and starting positions, from which r²SCAN relaxed it, with its middle held. A reconstruction may have been missed, and no other thickness was tried."], "structure": {"cell": {"a": 8.763, "b": 4.301, "c": 7.567}, "sites": [["La", "2e", 0.25, 0, 0.4032], ["Mg", "2a", 0, 0, 0], ["Mg", "2f", 0.25, 0.5, 0.0416], ["Mg", "4j", 0.0613, 0.5, 0.7033], ["Pd", "2e", 0.25, 0, 0.797]], "relaxed_in": "r²SCAN", "starting_structure": "a calculated one from the Alexandria database", "slab": {"atoms": 24, "thickness_A": 17.5, "surface_cell": {"a": 4.3, "b": 7.57, "gamma": 90.0}}}, "values": {"mean_surface_energy_J_per_m2": 0.98, "work_function_eV": [3.47, 3.21], "mean_tensile_surface_stress_averaged_over_directions_N_per_m": 0.6, "outer_atoms_move_out_from_slab_middle_A": [{"Mg": -0.17}, {"La": -0.13, "Mg": 0.16, "Pd": -0.26}]}, "ground_state": {"method": "r²SCAN", "program": "dft", "energy_above_hull_meV_per_atom": 14, "magnetic_order": "none"}, "notes_on_the_results": {"notes": ["The cut breaks 15.4 La–Mg (3.54 to 3.76 Å), 15.4 Mg–Mg (3.05 to 3.34 Å) and 9.2 Mg–Pd (2.68 to 2.80 Å) bonds per nm², for the two new faces together.", "Another cut of this face gives 0.98 J/m².", "Another cut of this face gives 0.98 J/m², as the mean of its two sides."]}, "run_times": {"this_property": ["The learned potential PET-OMat, first guess at the structure, which DFT may not use (12 atoms): 7 s on 4 vCPUs (Intel Xeon).", "The learned potential PET-OMat, screening and relaxations of candidate slabs, 3 runs (at most 112 atoms): from 39 s (1 face) to 3.8 min (13 faces) on 16 vCPUs, summing to 6.2 min.", "r²SCAN relaxation in a fixed cell, 5 runs (cell with vacuum): from 17 s (24 atoms, 45 k-points, 4 steps) to 75 s (48 atoms, 18 k-points, 5 steps) on 16 vCPUs (AMD EPYC), summing to 3.8 min.", "r²SCAN single point, 8 runs: from 18 s (12 atoms, 780 k-points) to 58 s (48 atoms, 39 k-points, cell with vacuum) on 16 vCPUs (AMD EPYC), summing to 4.2 min.", "r²SCAN single point, 3 runs: from 12 s (12 atoms, 832 k-points) to 74 s (24 atoms, 104 k-points, cell with vacuum) on 16 vCPUs, summing to 1.8 min.", "r²SCAN relaxation in a fixed cell (24 atoms, 45 k-points, cell with vacuum, 4 steps): 54 s on 16 vCPUs (Intel Xeon).", "Together these used 4.5 vCPU-hours.", "These runs were for 6 cuts of its faces together."]}}